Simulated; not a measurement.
{"film": "amorphous SiO₂ of ordinary density, built by bond switching", "guest": "Bi", "charge": "0", "method": "Plane-wave PAW DFT in our DFT code, at Γ, in fixed periodic cells with one added atom of the guest. Many starts were proposed by a learned potential, and r²SCAN found every structure here, with a cutoff of 330 eV, coarse grids and a held total spin. Energies are single points at those structures, with a free spin and the program's search for lower electronic states, in r²SCAN, r²SCAN+rVV10 and PBEsol at 570 eV, and in HSE06 and DD-PBE0 at 510 eV. (The cutoffs are smooth, and the program's warnings quote their upper ends, 10% higher.) Another method may prefer another site, spin or path than r²SCAN's. DD-PBE0 is PBE0 with 1/ε∞ of exact exchange, here 0.47. A full shell with a wide gap was tested for a magnetic state only in r²SCAN. There is no spin–orbit coupling, and no thermal or zero-point term. A cell's highest filled and lowest empty Kohn–Sham levels are given where they lie at the guest, shifted for its images, which can put them outside the gap.", "cells": "The film is modelled by 5 periodic cells, with no surface, which were chosen from 12 for a low energy and a wide gap. Each was built from chosen groups, with no dangling bond, by Wooten, Winer and Weaire's bond switching on our own rough springs, at a chosen 2.2 g/cm³, so its chemistry is assumed, and a deposited film has more defects. The learned potential PET-MAD-S 1.6 then relaxed each, with or without a brief anneal, and kept whichever of 50 or more local disturbances lowered it, and r²SCAN+rVV10 relaxed it to zero stress. This record uses 2 of them.", "check_against_measurements": "This film and charge haven't been checked. In the method's main check, which it missed, singly charged ions' barriers in SiO₂ and As₂Se₃ were about a quarter too low. Six looser comparisons were from 56% too low to 31% too high, and four disputed or doubtful measurements were missed by factors of 2 to 9.", "known_errors": "Cells' barriers scatter by a median 21% of their mean. A missed chain leaves a barrier too high, and a missed site too low. Searched twice as hard from another seed, 11 barriers under 2.8 eV moved by a mean of 7% (37% at worst). Higher ones are usually too high: 11 moved by a mean of 12% (39% at worst), mostly downwards. The RPA, at r²SCAN's structures, differed from 113 full shells' barriers by a mean of 4%, and VASP's r²SCAN from 14 barriers by 1%. In cells four times as large, 9 barriers at charge +1 moved by a mean of 1.4%, and 3 other saddles weren't found again. Real films have rarer and deeper traps, and other defects, than a few small cells do.", "film_alone": {"atoms_in_a_cell": {"Si": 36, "O": 72}, "density_g_per_cm3": 2.27, "r²SCAN_permittivity_at_Γ_as_a_median_of_three_cells": {"static": 3.81, "optical": 2.13}, "gap_at_Γ_eV": {"r²SCAN": 6.45, "r²SCAN+rVV10": 6.32, "PBEsol": 5.72, "HSE06": 7.55, "DD-PBE0": 10.63}}, "definitions": "A cell's barrier is the highest top on the lowest chain of hops found that takes the guest from its lowest site to a site at least 10 Å away, and counts from the lowest site. The search, in r²SCAN, pulled the guest from the low sites in many directions, ran elastic bands between some of them, converged the saddles that mattered, and relaxed to both sides of each. The other methods were run only at the first site and r²SCAN's one or two highest tops, so they can miss their own highest. It's that atom's own barrier, with no field and no other defect. The charge is the whole cell's, and the barrier has no correction for its images. The film's strain energy is that of its atoms as they stand, with the guest taken away, over the untouched film. Its lasting change compares the last site with the first, each emptied and relaxed. Two of the film's atoms count as bonded up to 0.33 Å over their covalent radii's sum, unless both are Si, Ge, B or P and they share two or more N, O or C neighbours. A bond is listed as broken or made only if their distance also changes by over 0.5 Å, and a metal's contacts with metals, Si or Ge aren't listed.", "this_charge's_mean_energy_over_the_stablest_at_mid-gap_eV": {"r²SCAN": 0.0, "HSE06": 0.26}, "mean_barrier_eV": {"r²SCAN+rVV10": 2.28, "PBEsol": 1.91, "HSE06": 2.38, "DD-PBE0": 2.44}, "methods_spread_percent_of_r²SCAN's": 23, "methods_agree_on_the_cells'_order": true, "rates": {"about": "log₁₀ of the rate a second of such a move, from each method's mean barrier, with an assumed prefactor of 10¹³ a second, no field, and the film and the charge unchanged. An error of 0.2 eV is 1.5 powers of ten at 400 °C.", "100 °C": {"r²SCAN": -18.6, "r²SCAN+rVV10": -17.8, "PBEsol": -12.8, "HSE06": -19.1, "DD-PBE0": -20.0, "r²SCAN's_slowest_and_fastest_cells": [-29.3, -7.8]}, "400 °C": {"r²SCAN": -4.5, "r²SCAN+rVV10": -4.1, "PBEsol": -1.3, "HSE06": -4.8, "DD-PBE0": -5.3, "r²SCAN's_slowest_and_fastest_cells": [-10.4, 1.4]}}, "by_cell": {"cell 1": {"search": "134 pulls and 1 bands met 12 sites and 4 converged saddles, in 3,084 force calls, until nothing was left to try.", "barrier_eV": {"r²SCAN": 1.54, "r²SCAN+rVV10": 1.51, "PBEsol": 1.23, "HSE06": 1.56, "DD-PBE0": 1.57}, "r²SCAN": {"lowest_site": {"film's_bonds_changed": "none", "neighbours_Å": "none (the nearest is O at 3.27)", "guest's_Bader_charge_e": 0.13, "cell's_moment_μB": 3.0, "guest's_Hirshfeld_moment_μB": 2.47, "highest_filled_level": {"over_the_film's_valence_edge_eV": 3.58, "share_on_the_guest": 0.74}, "lowest_empty_level": {"over_the_film's_valence_edge_eV": 5.63, "share_on_the_guest": 0.73}, "film's_strain_energy_eV": 0.04, "atoms_within_3.6_Å_of_the_guest_xyz": "O 1.84 -1.91 1.91; O -1.38 1.73 -2.56; O -2.74 1.99 -0.39; O 0.77 -2.69 -1.98; O 2.48 2.31 1.10"}, "highest_top": {"distance_from_the_lowest_site_Å": 4.7, "film's_bonds_changed_since_then": "none", "neighbours_Å": "none (the nearest is O at 2.88)", "guest's_Bader_charge_e": 0.19, "cell's_moment_μB": 3.0, "guest's_Hirshfeld_moment_μB": 2.16, "highest_filled_level": {"over_the_film's_valence_edge_eV": 3.87, "share_on_the_guest": 0.58}, "lowest_empty_level": {"over_the_film's_valence_edge_eV": 5.5, "share_on_the_guest": 0.66}, "film's_strain_energy_eV": 0.56}, "hops": [{"top_eV": 0.88, "neighbours_at_the_top_Å": "none (the nearest is O at 2.99)", "next_site_eV": 0.4, "neighbours_there_Å": "none (the nearest is O at 3.06)", "guest_moves_Å": 5.4, "film's_largest_move_Å": 0.2}, {"top_eV": 1.54, "neighbours_at_the_top_Å": "none (the nearest is O at 2.88)", "next_site_eV": 0.48, "neighbours_there_Å": "none (the nearest is O at 3.09)", "guest_moves_Å": 8.4, "film's_largest_move_Å": 0.3}, {"top_eV": 0.9, "neighbours_at_the_top_Å": "none (the nearest is O at 2.98)", "next_site_eV": 0.4, "neighbours_there_Å": "none (the nearest is O at 3.06)", "guest_moves_Å": 4.3, "film's_largest_move_Å": 0.3}], "film's_bonds_changed_at_the_end": "none", "lasting_change_in_the_film_eV": 0.0}}, "cell 2": {"search": "93 pulls and 6 bands met 9 sites and 6 converged saddles, in 2,616 force calls, until nothing was left to try.", "barrier_eV": {"r²SCAN+rVV10": 3.06, "PBEsol": 2.59, "HSE06": 3.2, "DD-PBE0": 3.3}, "r²SCAN": {"lowest_site": {"film's_bonds_changed": "none", "neighbours_Å": "none (the nearest is O at 3.23)", "guest's_Bader_charge_e": 0.13, "cell's_moment_μB": 3.0, "guest's_Hirshfeld_moment_μB": 2.5, "highest_filled_level": {"over_the_film's_valence_edge_eV": 3.48, "share_on_the_guest": 0.76}, "lowest_empty_level": {"over_the_film's_valence_edge_eV": 5.63, "share_on_the_guest": 0.72}, "film's_strain_energy_eV": 0.02, "atoms_within_3.6_Å_of_the_guest_xyz": "O -2.75 1.48 0.85; O 2.37 -2.15 -1.23; O -0.34 -1.94 2.96"}, "highest_top": {"distance_from_the_lowest_site_Å": 3.4, "film's_bonds_changed_since_then": "none", "neighbours_Å": "O 2.70, Si 3.06", "guest's_Bader_charge_e": 0.19, "cell's_moment_μB": 3.0, "guest's_Hirshfeld_moment_μB": 2.05, "highest_filled_level": {"over_the_film's_valence_edge_eV": 4.26, "share_on_the_guest": 0.56}, "lowest_empty_level": {"over_the_film's_valence_edge_eV": 5.52, "share_on_the_guest": 0.67}, "film's_strain_energy_eV": 1.29, "atoms_within_3.6_Å_of_the_guest_xyz": "O -0.18 2.35 1.33; O -0.65 -2.81 0.10; O 1.75 -0.91 -2.21; O -0.75 -1.50 -2.46; O 0.85 0.11 2.85; O 0.15 1.13 -2.78; Si -0.14 1.43 2.65; Si 0.40 -0.47 -3.00; Si -0.92 -2.83 -1.50; O -1.67 0.93 2.83; O -1.11 -1.67 2.77; Si 0.48 -1.48 3.06; O -0.39 3.25 -1.09; O 1.11 -2.61 2.09"}, "hops": [{"neighbours_at_the_top_Å": "O 2.70, Si 3.06", "next_site_eV": 0.75, "neighbours_there_Å": "none (the nearest is O at 2.85)", "guest_moves_Å": 6.8, "film's_largest_move_Å": 0.3}, {"top_eV": 1.43, "neighbours_at_the_top_Å": "Si 2.94", "next_site_eV": 1.16, "neighbours_there_Å": "none (the nearest is O at 2.95)", "guest_moves_Å": 3.9, "film's_largest_move_Å": 0.3}, {"top_eV": 2.1, "neighbours_at_the_top_Å": "none (the nearest is O at 2.85)", "next_site_eV": 1.55, "neighbours_there_Å": "none (the nearest is O at 2.94)", "guest_moves_Å": 3.5, "film's_largest_move_Å": 0.3}], "film's_bonds_changed_at_the_end": "none", "lasting_change_in_the_film_eV": 0.0}}}, "doubts": ["Some of these results are doubtful; see the notes after them."], "notes_on_the_results": {"doubts": ["At the highest top in cell 1, in r²SCAN, r²SCAN+rVV10, PBEsol and HSE06, much of the spin lies in the film, away from the guest.", "At the highest top in cell 2, in PBEsol, much of the spin lies in the film, away from the guest."]}, "run_times": ["further relaxations at one charge, in r²SCAN at the searches' cutoff, in our DFT code, 2 runs (109 atoms): 113 to 137 s each on one H100.", "a stretch of the search for hops, in r²SCAN at the searches' cutoff, in our DFT code, 2 runs (109 atoms): 484 to 535 s each on one H100.", "single points in r²SCAN, with the search for lower states, in our DFT code, 4 runs (108 to 109 atoms): 75 to 914 s each on 8 vCPUs (AMD EPYC 9755).", "single points in r²SCAN, then r²SCAN+rVV10, then PBEsol, with the search for lower states, in our DFT code, 4 runs (109 atoms): 263 to 692 s each on 8 vCPUs (AMD EPYC 9755).", "single points in HSE06, then DD-PBE0, with the search for lower states, in our DFT code, 4 runs (109 atoms): 27 to 59 s each on one H100.", "relaxations of the film with the guest taken out, in r²SCAN at the searches' cutoff, in our DFT code, 2 runs (108 atoms): 86 to 124 s each on 4 vCPUs (AMD EPYC 9755)."]}